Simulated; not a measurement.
{"formula": "Ba2Mg(BO3)2", "space_group": "R-3m", "property": "point defect", "of": {"defect": "B vacancy"}, "method": {"name": "r²SCAN supercell at one k-point, searched from several starting structures in PBEsol, corrected for its size, and set against HSE06's band edges", "program": "VASP 6.6.1, with our DFT code for the band edges and the permittivity, and pydefect 0.10.1 for the correction"}, "notes": ["Charges from +3 to −3 were calculated, in a supercell of 66 atoms whose images lie 9.9 Å apart. There, at one mean-value k-point, away from Γ, VASP relaxed 35 defect structures with PBEsol, and then, with r²SCAN, the best at each charge that the defect held. A relaxation stops, often at its first step in the second functional, once it is predicted to gain under 4 meV more in the first or 8 meV in the second, and that gain is counted. One that runs out of steps may have up to 50 meV left. The size correction (after Kumagai and Oba) uses a static permittivity of 10.7 to 12.5 by axis.", "At a charge of −1 or above, the vacancy's holes can bond the anions around it in many ways. So further starting structures brought those anions together, or moved one towards the empty site. The most promising new structures, if any, were also relaxed in r²SCAN, and count where it finds them clearly lower. A still lower one isn't ruled out.", "The remaining notes are on the crystal's structure and ground state.", "The gap in r²SCAN is typically 20 to 30% too narrow, by our tests."], "caution": "Some of these results are doubtful; see the notes after them.", "structure": {"cell": {"a": 5.352, "c": 16.563}, "sites": [["Ba", "6c", 0, 0, 0.2238], ["Mg", "3a", 0, 0, 0], ["B", "6c", 0, 0, 0.4101], ["O", "18h", 0.1495, 0.8505, 0.5908]], "relaxed_in": "r²SCAN", "starting_structure": "a measured one from the Crystallography Open Database"}, "values": {"host_band_gap_eV": 6.61, "stable_charges": [2, 1, -1, -2, -3], "further_charges_may_be_stable": true, "transition_levels": [{"charges": "+2/+1", "above_valence_band_eV": 0.43, "below_conduction_band_eV": 6.18}, {"charges": "+1/-1", "above_valence_band_eV": 2.09, "below_conduction_band_eV": 4.51}, {"charges": "-1/-2", "above_valence_band_eV": 2.25, "below_conduction_band_eV": 4.36}, {"charges": "-2/-3", "above_valence_band_eV": 2.7, "below_conduction_band_eV": 3.91}], "formation_energy_with_fermi_level_at_valence_band_top_eV": {"+2": 1.06, "+1": 1.49, "0": 3.61, "-1": 5.68, "-2": 7.93, "-3": 10.62}, "formation_energy_with_fermi_level_in_mid_gap_eV": 0.71, "growth_for_these_energies": {"favours_the_defect": "most", "chemical_potentials_from_elements_at_0_K_eV": {"B": -5.89}, "in_equilibrium_with": ["O₂ gas at 1000 K and 1 bar", "solid MgO from the Materials Project", "solid Ba₃(BO₃)₂ from our own calculations"]}, "opposite_growth": {"chemical_potentials_from_elements_at_0_K_eV": {"B": -0.19}, "in_equilibrium_with": ["solid BaMgB₂O₅ (structure by analogy)", "solid BaB₆ from the Materials Project", "solid Ba₂MgB₆O₁₂ from the Materials Project"], "adds_to_formation_energy_eV": 5.71}, "unpaired_electrons": {"+2": 1, "+1": 0, "-1": 2, "-2": 1, "-3": 0}, "capture_of_a_carrier": {"charge_before": -2, "captures": "electron", "zero_phonon_line_eV": 3.91, "relaxation_energy_eV": 1.0, "mean_phonon_energy_meV": 49, "huang_rhys_factor": 20.2, "classical_barrier_to_nonradiative_capture_eV": 2.13, "emission_peak_if_radiative_eV": 2.91, "emission_width_at_300_K_eV": 0.61}}, "ground_state": {"method": "r²SCAN", "program": "our DFT code", "energy_above_hull_meV_per_atom": 0, "magnetic_order": "none"}, "notes_on_the_results": {"notes": ["Aligned by the mean electrostatic potential, HSE06's valence-band top lies 0.86 eV below r²SCAN's, and its conduction-band bottom 0.24 eV above r²SCAN's, whose gap is 5.50 eV with the supercell's settings. Unless it is said below, a deep level stays put while those edges move, so its depth changes by that edge's shift.", "The level (+1/−1) takes more than one electron at once, but there the charge 0 lies 0.02 eV higher, so near that a negative U isn't shown.", "At a charge of −3, one Ba atom nearby moves 1.3 Å towards the site, and then has 9 O at 2.58 to 2.82 Å. At a charge of −2, with one unpaired electron and 79% of the atoms' spin on two O, one Ba atom nearby moves 1.1 Å towards the site, and then has 9 O at 2.63 to 2.80 Å and 3 B at 3.14 to 3.20 Å. At a charge of −1, with two unpaired electrons and 90% of the atoms' spin on three O, its 3 nearest O (at first 1.39 Å away) move about 0.2 Å outwards. At a charge of +1, one O atom nearby moves 1.4 Å, into the empty site, and then has 2 O at 1.47 Å. At a charge of +2, with one unpaired electron and 90% of the atoms' spin on three O, one O atom nearby moves 1.4 Å, into the empty site, and then has 2 O at 1.36 Å.", "At a charge of −2 the defect can capture an electron from the conduction-band bottom, which frees 3.91 eV. The atoms then move, by 3.3 amu^½ Å in mass-weighted distance, and give 1.00 eV to phonons, so the emission peaks at 2.91 eV. Of that relaxation, 0.42 eV is the correction for the cell's size, mostly for the ions' polarisation beyond it. The motion and its forces are only those within the cell. By the forces that set off that motion, the phonons' mean energy is 49 meV, and so the Huang–Rhys factor is 20. That makes the band 0.52 eV wide at half its height in the cold, and 0.61 eV at 300 K. The two states' parabolas cross 2.1 eV up, which is the classical barrier to capture without light. Any error in HSE06's gap passes into these energies. Stiff modes rule the phonons' mean energy, so the Huang–Rhys factor is a lower bound. The electron is taken from its band's edge, though by this method it first traps itself in this crystal, by 0.84 eV, which would lower the zero-phonon line by as much. In our tests in GaN, this method's emission peaks were 0.15 to 0.9 eV too low.", "O₂ is taken as no richer than at 1000 K and 1 bar, and all else is at 0 K. With the Fermi level less than 3.07 eV below the conduction-band bottom its energy is below zero, so it would form until it had pushed the Fermi level back.", "The size correction reaches 1.9 eV, so the energy at a charge of −3 is less sure. The level (+2/+1) lies inside r²SCAN's own valence band, and would leave the gap if it moved with that edge to HSE06's. By this method, the last hole at a charge of +2 is bound hardly more deeply, if at all, than one that traps itself in the perfect crystal, which gains 0.44 eV with its self-interaction avoided. So it may belong or pass to the host, and that charge may not be stable. Each charge's spin was chosen at a k-point that splits degenerate levels, and in PBEsol unless another came close there, so a higher one may be the true one. Only the nearest neighbours are listed, so longer bonds may be left out. HSE06 often makes so wide a gap too narrow, by a few tenths of an eV or, in the widest, by over 2 eV, so levels may lie further from one edge or both than is given, and one just inside the true gap may be missed. The edges' error also passes into the formation energies of charged states, and of those with a shallow or localised carrier."], "on_the_method": {"known_error": "This sort of defect wasn't checked systematically, but donors' levels deeper than 0.1 eV were 0.4 eV from measured ones on average, and anion vacancies' 0.6 eV; formation energies were 0.5 eV off for Schottky and Frenkel pairs, nearly all in halides, and a like calculation of neutral oxygen vacancies was 0.8 eV off."}}, "run_times": {"this_property": ["Our DFT code, r²SCAN single point (11 atoms, 108 k-points): 3 s on 4 vCPUs (AMD EPYC 9R45).", "Our DFT code, HSE06 single point with band energies (11 atoms, 50 k-points, bands at 1 k-point): 16 s on 16 vCPUs (AMD EPYC).", "Our DFT code, r²SCAN single point with band energies (11 atoms, 196 k-points, bands at 4 k-points): 7 s on 4 vCPUs (AMD EPYC).", "Our DFT code, r²SCAN DFPT Γ-point phonons, permittivity and Born charges with their ground state (11 atoms, 108 k-points, further k-points of its own for the field's response): 48 s on 4 vCPUs (Intel Xeon 6975P-C).", "pydefect, finite-size charge corrections, 39 runs: 2 to 4 s each on 4 vCPUs, summing to 94 s.", "Its runs, timed or not, include those on the perfect crystal, and any on an element, but not those behind its hull of competing phases."]}}